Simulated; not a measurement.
{"formula": "La(CO3)F", "space_group": "P-62m", "property": "thermal expansion", "method": {"name": "harmonic phonons by finite displacements in r²SCAN", "program": "Our DFT code for the forces and phonopy 4.13 for the interpolation, with our own scripts for the force constants and sums", "known_error": "In our tests of r²SCAN, 11 of 136 crystals with a measured structure had an imaginary mode, and in 7 crystals whose lowest mode was at 20i to 73i cm⁻¹, VASP's lay within 9 cm⁻¹ of it."}, "notes": ["The remaining notes are on the crystal's structure and ground state.", "The gap in r²SCAN is typically 20 to 30% too narrow, by our tests."], "caution": "Some of these results are doubtful; see the notes after them.", "values": {"mean_linear_expansion_at_300_K_1e-6_per_K": null}, "structure": {"cell": {"a": 7.254, "c": 4.922}, "sites": [["La", "3f", 0.3271, 0, 0], ["C", "3g", 0.6015, 0, 0.5], ["O", "3g", 0.4231, 0, 0.5], ["O", "6i", 0.6853, 0, 0.2715], ["F", "1a", 0, 0, 0], ["F", "2c", "1/3", "2/3", 0]], "relaxed_in": "r²SCAN", "starting_structure": "a calculated one from the Materials Project"}, "ground_state": {"method": "r²SCAN", "program": "our DFT code", "energy_above_hull_meV_per_atom": 0, "magnetic_order": "none"}, "notes_on_the_results": {"notes": ["No expansion was calculated, since the quasi-harmonic approximation needs every phonon to be real.", "There are imaginary modes at 2 of the 6 wavevectors that were calculated. The lowest calculated mode is 38i cm⁻¹ at A. It has 52% of its kinetic energy on O, 37% on F and 11% on C. F moves furthest. So the crystal would distort at 0 K, unless zero-point motion prevents it. Heat can make such a structure stable, which harmonic phonons can't show."]}, "run_times": {"this_property": ["Our DFT code, r²SCAN single point (18 atoms, 96 k-points): 15 s on 4 vCPUs (AMD EPYC).", "Our DFT code, r²SCAN single point, 76 runs: from 10 s (18 atoms, 96 k-points) to 63 s (72 atoms, 24 k-points) on 16 vCPUs (AMD EPYC), summing to 36 min.", "Our DFT code, r²SCAN DFPT permittivity and Born charges with their ground state (18 atoms, 80 k-points, further k-points of its own for the field's response): 12 s on 16 vCPUs (AMD EPYC).", "phonopy, phonon spectrum and thermal properties from given force constants (18 atoms): 5 s on 4 vCPUs (AMD EPYC).", "phonopy, phonon density of states from given force constants (18 atoms): 3 s on 4 vCPUs (AMD EPYC).", "Together these used 9.6 vCPU-hours."]}}